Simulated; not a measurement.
{"formula": "Sr2MnAs2", "space_group": "Cmc2_1", "property": "orbital make-up of the electronic states", "method": {"name": "r²SCAN+rVV10, with Löwdin's projections of the states", "program": "our DFT code", "known_error": "In our tests on 61 crystals, our DFT code and VASP agreed within 0.05 eV on a centre and 1 point on a share nine times in ten, but another choice of orbitals often changes a share by 10 to 60% of itself, and typically moves a centre by 0.1 eV, or by 0.3 for an early metal's d and 0.7 for a metal's p."}, "notes": ["Our DFT code projects the states on free atoms' orbitals, made orthogonal by Löwdin's method, and our own script averages over energy, so counts and shares are approximate.", "A shell's centre is the mean energy of the middle 80% of its filled states, over all its element's atoms, and its marks are the means around their 10% and 90% points. Its count includes its share of the bonds, so a formally empty shell has one too.", "Energies are from the valence-band top, and states are counted down to −12 eV, or −17 for As 4s and As 4p. A shell may have gaps between its marks, so its centre is a mean and needn't be a level. Weight in a distant band can pull a mark far out, and the centre too.", "The shares of the highest filled and the lowest empty state are means over any states that are degenerate with them. Those within 0.3 eV can differ, since a flatter band nearby can outweigh that state.", "The rest of the states lies in shells that aren't named, such as most elements' outer s, or in no orbital, as between the atoms. Most metals' empty p shells aren't projected on, so their neighbours' counts and shares take in part of that weight.", "The empty d shell of Sr is projected on for the shares, and not for the counts.", "The d shell of Sr is wide enough to take in part of the neighbours' states, so its weight in the filled states can be too high.", "The remaining notes are on the crystal's structure and ground state.", "Without a U, the gap in r²SCAN+rVV10 of a compound with moments on an open d shell can be several times too narrow.", "r²SCAN+rVV10 can choose the wrong magnetic order, or give one to a crystal that really has none."], "structure": {"cell": {"a": 4.381, "b": 16.421, "c": 7.649}, "sites": [["Sr", "4a", 0, 0.0361, 0], ["Sr", "4a", 0, 0.2063, 0.331], ["Mn", "4a", 0, 0.4076, 0.1433], ["As", "4a", 0, 0.1663, 0.7215], ["As", "4a", 0, 0.44, 0.7976]], "relaxed_in": "r²SCAN+rVV10", "starting_structure": "a calculated one from the Alexandria database"}, "values": {"filled_shells": {"Mn 3d": {"electrons_per_atom": 5.4, "centre_eV": -2.82, "lower_mark_eV": -3.4, "upper_mark_eV": -0.8}, "As 4s": {"electrons_per_atom": 1.8, "centre_eV": -9.67, "lower_mark_eV": -10.0, "upper_mark_eV": -8.5}, "As 4p": {"electrons_per_atom": 4.8, "centre_eV": -1.5, "lower_mark_eV": -3.3, "upper_mark_eV": -0.4}}, "shares_within_0.3_eV_of_the_valence_band_top_percent": {"As 4p": 64, "Mn 3d": 18, "Sr 4d": 15, "the rest": 3}, "shares_within_0.3_eV_of_the_conduction_band_bottom_percent": {"Sr 4d": 49, "Mn 3d": 33, "As 4p": 4, "As 4s": 2, "the rest": 13}, "shares_of_the_highest_filled_state_percent": {"As 4p": 68, "Mn 3d": 22, "Sr 4d": 8, "the rest": 3}, "shares_of_the_lowest_empty_state_percent": {"Sr 4d": 57, "Mn 3d": 28, "As 4p": 2, "As 4s": 1, "the rest": 11}}, "ground_state": {"method": "r²SCAN+rVV10", "program": "our DFT code", "energy_above_hull_meV_per_atom": 30, "magnetic_order": "antiferromagnetic"}, "notes_on_the_results": {"notes": ["The remaining notes are on the crystal's structure and ground state.", "The crystal lies 30 meV per atom above another structure of this formula, one from Alexandria in space group Ibam."]}, "run_times": {"this_property": ["Our DFT code, r²SCAN+rVV10 single point with density of states, 2 runs (20 atoms, 36 k-points, 392-point k-mesh for the density of states, spin-polarised): 3.0 to 3.1 min each on 16 vCPUs (AMD EPYC).", "Of these, the runs added for the analysis of the shells (methods run: r²SCAN+rVV10) used 48 vCPU-minutes.", "Of these, the runs added for the analysis of the band edges (methods run: r²SCAN+rVV10) used 50 vCPU-minutes.", "A calculation may also rest on runs that weren't added for it."]}}